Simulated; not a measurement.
{"formula": "TmNi4As2", "space_group": "P4_2/mnm", "property": "Bader charges", "method": {"name": "r²SCAN, with Bader's analysis of the density", "program": "our DFT code", "known_error": "In our tests on ten compounds of lanthanides with 4f in the core, our DFT code's charge on the lanthanide was 0.03 to 0.08 e higher than VASP's, and no other element's differed by more."}, "notes": ["A Bader charge is not an oxidation state: in a salt it's usually smaller, and in an alloy it also counts how the atoms share the space.", "Our own script averages the atoms' charges, and gives any maximum of the density on a bond between two like atoms of a non-metal or metalloid to those atoms.", "Electrons between the atoms, as in an electride, count as an atom's unless the density has a maximum there.", "The remaining notes are on the crystal's structure and ground state.", "Tm is calculated as trivalent, with its 4f electrons held in the core, so their moment and levels are left out. Its PAW file is pslibrary's, regenerated with an added f projector that was set by agreement with VASP."], "values": {"mean_charges_e": {"Tm": 1.67, "Ni": -0.05, "As": -0.73}, "mean_basin_volumes_Å3": {"Tm": 14.1, "Ni": 11.8, "As": 17.1}}, "structure": {"cell": {"a": 7.155, "c": 3.723}, "sites": [["Tm", "2a", 0, 0, 0], ["Ni", "8i", 0.1546, 0.588, 0], ["As", "4f", 0.2821, 0.2821, 0]], "relaxed_in": "r²SCAN", "starting_structure": "a calculated one from the Materials Project"}, "ground_state": {"method": "r²SCAN", "program": "our DFT code", "energy_above_hull_meV_per_atom": 0, "magnetic_order_without_4f_moments": "none"}, "run_times": {"this_property": ["Our DFT code, r²SCAN single point with Bader charges (14 atoms, 448 k-points): 54 s on 4 vCPUs (AMD EPYC)."]}}